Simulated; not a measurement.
{"formula": "SrMnO3", "space_group": "P6_3/mmc", "property": "refractive index and optical absorption", "method": {"name": "r²SCAN+U by independent particles, moved to HSE06's gap, without excitons, local fields, phonons or spin–orbit coupling", "program": "dft", "known_error": "We have no test on magnets, and in our tests on 54 other crystals with direct gaps over 1.2 eV, it missed the refractive index measured below the gap by 3% on average."}, "notes": ["In a magnet one shift for all transitions is crude, and those within an ion's own shell, which colour many such crystals, are missing.", "The onsets share the error of HSE06's gap. In our tests on 44 magnetic insulators of 3d metals, HSE06 missed the measured gap, mostly an edge of absorption, by 0.7 eV on average, and was usually too wide.", "The remaining notes are on the crystal's structure and ground state.", "In our tests on oxides, the gap in r²SCAN with a U missed measured ones by 0.5 eV on average, and was about as often too wide as too narrow.", "r²SCAN+U can choose the wrong magnetic order, or give one to a crystal that really has none."], "structure": {"cell": {"a": 5.448, "c": 9.077}, "sites": [["Sr", "2a", 0, 0, 0], ["Sr", "2c", "1/3", "2/3", 0.25], ["Mn", "4f", "1/3", "2/3", 0.6131], ["O", "6g", 0.5, 0, 0], ["O", "6h", 0.8189, 0.6378, 0.25]], "relaxed_in": "r²SCAN+U (U = 1.7 eV on Mn)", "starting_structure": "a measured one from the Crystallography Open Database"}, "values": {"refractive_index_at_long_wavelengths": 2.28, "electronic_permittivity": 5.22, "refractive_index_at_589_nm": 2.4, "refractive_index_at_589_nm_by_polarisation": {"across c": 2.35, "along c": 2.5}, "birefringence_at_long_wavelengths": 0.13, "birefringence_at_589_nm": 0.158, "abbe_number": 14, "onset_of_direct_absorption_at_1_per_μm_eV": 3.81, "onset_above_band_gap_eV": 0.3, "onset_of_direct_absorption_at_10_per_μm_eV": 3.96, "direct_absorption_at_589_nm_per_μm": 0, "efficiency_of_an_ideal_solar_cell_0.5_μm_thick_by_direct_absorption_percent": 0.3}, "measured": ["Measured on SrMnO3 (cubic perovskite, Pm-3m): electronic permittivity 7.6 (ceramic, 300 K, infrared reflectivity above the phonon frequencies)."], "ground_state": {"method": "r²SCAN+U", "program": "dft", "energy_above_hull_meV_per_atom": 0, "magnetic_order": "antiferromagnetic"}, "notes_on_the_results": {"notes": ["Every transition is moved up by 1.18 eV, which makes the least direct gap 3.51 eV, as in HSE06. That is also its band gap.", "The transition across r²SCAN+U's least direct gap, at Γ, is forbidden or nearly so: its Kane energy 2|p|²/m is under 0.01 eV. The first transition at that point whose mean Kane energy is 1 eV or more lies 0.32 eV higher.", "The polarisations' onsets lie close together: their spread, from where one reaches 1 per μm to where all do, is 0.03 eV.", "Up to 11 eV, the mean ε₂, smoothed, has 5 peaks, of which the lowest in energy and the most prominent are 7.7 at 4.4 eV, 8.3 at 5.7 eV, 4.3 at 6.8 eV and 5.3 at 7.4 eV."]}, "run_times": {"this_property": ["HSE06 single point with band energies (20 atoms, 48 k-points, bands at 2 k-points, spin-polarised): 2.2 min on 16 vCPUs (Intel Xeon).", "r²SCAN+U single point with independent-particle optics (20 atoms, 196 k-points, 94 empty bands, spin-polarised): 13 min on 4 vCPUs (AMD EPYC).", "r²SCAN+U single point with independent-particle optics (20 atoms, 196 k-points, 1 k-point for the optics, 68 empty bands, spin-polarised): 29 s on 16 vCPUs (AMD EPYC).", "Together these used 94 vCPU-minutes."]}}